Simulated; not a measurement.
{"formula": "Cs2CdNp2S6", "space_group": "C2/m", "property": "electric field gradients and quadrupole couplings", "method": {"name": "r²SCAN+rVV10", "program": "dft", "known_error": "In our tests on 74 crystals, none a known magnet or with a U, 83 quadrupole couplings lay typically 10% from the measured ones, but small ones can be far off, and in four salts with nearly degenerate d orbitals Fe's Mössbauer splittings were mostly 1.6 to 3 times too large."}, "notes": ["The gradients are for atoms at rest. Vzz is the tensor's principal value of largest size. A coupling is the size of eQVzz/h, for the isotope's tabulated quadrupole moment Q (Stone, IAEA, INDC(NDS)-0833, 2021). A site's number counts its element's sites in the structure's order.", "Spin–orbit coupling is left out, which can move the gradients at and beside Np. In our tests it moved some heavy elements' by next to nothing, and Bi's in Bi₂Se₃ by over half.", "The gradients are those of the magnetic state, whose order, uneven filling of the orbitals or slight distortion can give a site a gradient or an asymmetry that the structure's symmetry forbids. Where it makes a site's atoms differ, the largest is given. An NQR line leaves out the hyperfine field of that order, which would split it.", "The remaining notes are on the crystal's structure and ground state.", "A partly filled 5f shell has several states in r²SCAN, and a calculation can end in one that is up to 0.1 eV per atom above the lowest, with another gap and another ranking of the magnetic orders.", "The ground state's moments on neptunium are the spins alone, without the orbital moments that spin–orbit coupling brings. The real moments on neptunium, and their order, may be quite different, or they may vanish.", "r²SCAN puts the filled 5f levels of neptunium too high and the empty ones too low, so the real gap may be much wider than r²SCAN's.", "With spin–orbit coupling a gap in r²SCAN+rVV10 is usually too narrow, so it needn't be nearer the real one than the gap without.", "r²SCAN+rVV10 can choose the wrong magnetic order, or give one to a crystal that really has none."], "values": {"sites": {"Cs": {"Vzz_1e21_V_per_m2": -13.7, "asymmetry": 0.12, "isotope": "133Cs", "quadrupole_coupling_size_MHz": 1.14, "highest_NQR_line_MHz": 0.243}, "Cd": {"Vzz_1e21_V_per_m2": 2.47, "asymmetry": 0.77}, "Np": {"Vzz_1e21_V_per_m2": null}, "S1": {"Vzz_1e21_V_per_m2": 3.11, "asymmetry": 0.01, "Vzz_axis": "towards a neighbouring Cd", "isotope": "33S", "quadrupole_coupling_size_MHz": 5.22, "highest_NQR_line_MHz": 2.61}, "S2": {"Vzz_1e21_V_per_m2": 2.66, "asymmetry": 0.07, "Vzz_axis": "towards a neighbouring Cd", "isotope": "33S", "quadrupole_coupling_size_MHz": 4.46, "highest_NQR_line_MHz": 2.23}}}, "structure": {"cell": {"a": 6.888, "b": 11.976, "c": 8.475, "beta": 104.9}, "sites": [["Cs", "4g", 0, 0.1621, 0], ["Cd", "2c", 0, 0, 0.5], ["Np", "4h", 0, 0.3339, 0.5], ["S", "4i", 0.2824, 0, 0.321], ["S", "8j", 0.2284, 0.1721, 0.68]], "relaxed_in": "r²SCAN+rVV10", "starting_structure": "a calculated one from the Alexandria database"}, "ground_state": {"method": "r²SCAN+rVV10", "program": "dft", "energy_above_hull_meV_per_atom": 0, "magnetic_order": "antiferromagnetic"}, "notes_on_the_results": {"notes": ["In 10²¹ V/m², Vzz comes out as +11.2 (asymmetry 0.08) at Np. That isn't given as a value, since the f shell may be partly filled, and this calculation can't be relied on for which of its orbitals are filled.", "By Löwdin's projections, S1's p orbital along the axis of Vzz holds 1.60 electrons, and the two across it 1.54 each on average; S2's p orbital along the axis of Vzz holds 1.59 electrons, and the two across it 1.55 each on average. These counts move charge from anions to cations, so they compare only between sites with like neighbours, and to about 0.03 electron. In our tests an imbalance of under 0.2 electron followed the gradient poorly."]}, "run_times": {"this_property": ["r²SCAN+rVV10 single point with electric field gradients (22 atoms, 72 k-points, spin-polarised): 4.4 min on 16 vCPUs (Intel Xeon).", "r²SCAN+rVV10 single point (22 atoms, 72 k-points, spin-polarised): 5.0 min on 16 vCPUs (Intel Xeon).", "Together these used 2.5 vCPU-hours."]}}